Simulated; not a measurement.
{"formula": "Li3AlF6", "space_group": "Pna2_1", "property": "point defect", "of": {"defect": "Al vacancy"}, "method": {"name": "r²SCAN supercell at one k-point, searched from several starting structures in PBEsol, corrected for its size, and set against HSE06's band edges", "program": "VASP 6.6.1, with our DFT code for the band edges and the permittivity, and pydefect 0.10.1 for the correction"}, "notes": ["Charges from +3 to −3 were calculated, in a supercell of 80 atoms whose images lie 9.5 Å apart. There, at one mean-value k-point, away from Γ, VASP relaxed 66 defect structures with PBEsol, and then, with r²SCAN, the best at each charge that the defect held. A relaxation stops, often at its first step in the second functional, once it is predicted to gain under 4 meV more in the first or 8 meV in the second, and that gain is counted. One that runs out of steps may have up to 50 meV left. The size correction (after Kumagai and Oba) uses a static permittivity of 6.8 to 7.7 by axis.", "Each charge's spin was chosen at a k-point that splits degenerate levels, and in PBEsol unless another came close there, so a higher one may be the true one. Only the nearest neighbours are listed, so longer bonds may be left out.", "The remaining notes are on the crystal's structure and ground state.", "The gap of a halide in r²SCAN is typically 25 to 35% too narrow, by our tests."], "caution": "Some of these results are doubtful; see the notes after them.", "structure": {"cell": {"a": 9.433, "b": 8.188, "c": 4.853}, "sites": [["Li", "4a", 0.1041, 0.0474, 0], ["Li", "4a", 0.1253, 0.6452, 0.4892], ["Li", "4a", 0.1464, 0.4517, 0.994], ["Al", "4a", 0.1285, 0.2597, 0.496], ["F", "4a", 0.0127, 0.4101, 0.6645], ["F", "4a", 0.0241, 0.257, 0.1847], ["F", "4a", 0.0279, 0.0971, 0.6445], ["F", "4a", 0.2255, 0.4334, 0.356], ["F", "4a", 0.237, 0.2659, 0.8009], ["F", "4a", 0.2458, 0.1173, 0.3221]], "relaxed_in": "r²SCAN", "starting_structure": "a calculated one from the Materials Project"}, "values": {"stable_charges": null, "transition_levels": null, "formation_energy_with_fermi_level_at_valence_band_top_eV": null, "formation_energy_with_fermi_level_in_mid_gap_eV": null}, "ground_state": {"method": "r²SCAN", "program": "our DFT code", "energy_above_hull_meV_per_atom": 0, "magnetic_order": "none"}, "notes_on_the_results": {"notes": ["The band edges are HSE06's, by our DFT code, 10.7 eV apart. Aligned by the mean electrostatic potential, HSE06's valence-band top lies 1.13 eV below r²SCAN's, and its conduction-band bottom 0.28 eV above r²SCAN's, whose gap is 9.29 eV with the supercell's settings. Unless it is said below, a deep level stays put while those edges move, so its depth changes by that edge's shift.", "The defect's levels aren't settled, since at a charge of +1 and −1 a run didn't finish or didn't settle.", "The study goes on without counting those runs of the defect, so none of the numbers below is settled. As the Fermi level rises through the gap, the defect's charge goes from +2 to +1, then 0, then −1, then −2, then −3. (+2/+1) lies 1.31 eV above the valence-band top and 9.38 eV below the conduction-band bottom. (+1/0) lies 1.49 eV above the valence-band top and 9.20 eV below the conduction-band bottom. (0/−1) lies 2.50 eV above the valence-band top and 8.19 eV below the conduction-band bottom. (−1/−2) lies 3.14 eV above the valence-band top and 7.55 eV below the conduction-band bottom. (−2/−3) lies 4.02 eV above the valence-band top and 6.67 eV below the conduction-band bottom.", "At a charge of −3, one Li atom nearby moves 1.2 Å towards the site, and then has 4 F at 1.76 to 1.93 Å, while one other Li atom moves 0.6 Å towards the site. At a charge of −2, with one unpaired electron and 75% of the atoms' spin on four F, one Li atom nearby moves 1.2 Å towards the site, and then has 4 F at 1.78 to 1.93 Å. At a charge of −1, one Li atom nearby moves 1.5 Å towards the site, and then has 4 F at 1.78 to 1.94 Å, while one other Li atom moves 1.2 Å towards the site, and two F have formed a bond of 1.65 Å. At a charge of 0, with three unpaired electrons and 97% of the atoms' spin on six F, its 6 nearest F (at first 1.79 to 1.84 Å away) move by under 0.05 Å on average. At a charge of +1, with two unpaired electrons and 96% of the atoms' spin on four F, one F atom nearby moves 1.6 Å, and then has 1 F at 1.42 Å.", "Formation energy, not settled: −0.52 eV with the Fermi level in mid-gap (3.05 eV at the valence-band top and −16.57 eV at the conduction-band bottom), under the conditions of growth that favour the defect most, with a chemical potential, counted from the element at 0 K, of −12.44 eV for Al, in equilibrium with F₂ gas at 1000 K and 1 bar and solid LiF from the Materials Project. Under the conditions that favour it least, it costs 12.44 eV more. Where the energy is below zero, the defect would form until it had moved the Fermi level.", "At a charge of −2 the defect can capture an electron from the conduction-band bottom, which frees 6.67 eV. Its luminescence isn't settled, since its levels aren't, so these numbers are only for information. The atoms then move, by 1.5 amu^½ Å in mass-weighted distance, and give 1.06 eV to phonons, so the emission peaks at 5.61 eV. Of that relaxation, 0.69 eV is the correction for the cell's size, mostly for the ions' polarisation beyond it. The motion and its forces are only those within the cell. By the forces that set off that motion, the phonons' mean energy is 68 meV, and so the Huang–Rhys factor is 16. That makes the band 0.63 eV wide at half its height in the cold, and 0.68 eV at 300 K. The two states' parabolas cross 7.4 eV up, which is the classical barrier to capture without light. Any error in HSE06's gap passes into these energies.", "At a charge of +1 and −1 at least one starting structure didn't settle, or rearranged the whole cell, and is left out. At a charge of −1 or above, the vacancy's holes can bond the anions around it in many ways. So further starting structures brought those anions together, or moved one towards the empty site. The most promising new structures, if any, were also relaxed in r²SCAN, and count where it finds them clearly lower. A still lower one isn't ruled out. Not every starting structure settled in the search for a distortion that traps a hole at a charge of −3, so a lower state at a charge of −2 may have been missed.", "These further numbers aren't settled. At a charge of −2 the search for a trapped hole found one that is bound by 6.53 eV, but without the hole that structure relaxes in PBEsol to 1.70 eV below the counted one at −3. The distortion that traps the hole costs 1.88 eV, so that its light would peak at 2.28 eV.", "Another form of this crystal is 2 meV per atom lower, so this one may be unstable to a distortion that this supercell can't hold."], "on_the_method": {"known_error": "This sort of defect wasn't checked systematically, but donors' levels deeper than 0.1 eV were 0.4 eV from measured ones on average, and anion vacancies' 0.6 eV; formation energies were 0.5 eV off for Schottky and Frenkel pairs, nearly all in halides, and a like calculation of neutral oxygen vacancies was 0.8 eV off."}}, "run_times": {"this_property": ["Our DFT code, r²SCAN single point (40 atoms, 45 k-points): 24 s on 4 vCPUs (Intel Xeon).", "Our DFT code, HSE06 single point (40 atoms, 16 k-points): 1.8 min on 16 vCPUs (AMD EPYC).", "Our DFT code, r²SCAN single point with band energies (40 atoms, 54 k-points, bands at 4 k-points): 10 s on 16 vCPUs (AMD EPYC).", "Our DFT code, r²SCAN DFPT Γ-point phonons, permittivity and Born charges with their ground state (40 atoms, 45 k-points, further k-points of its own for the field's response): 2.6 min on 16 vCPUs (AMD EPYC).", "pydefect, finite-size charge corrections, 66 runs: 2 to 4 s each on 4 vCPUs (AMD EPYC), summing to 2.5 min.", "Its runs, timed or not, include those on the perfect crystal, and any on an element, but not those behind its hull of competing phases."]}}